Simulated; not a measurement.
{"formula": "C7H10Al3FNO12P3", "space_group": "P-1", "property": "band gap", "method": {"name": "HSE06, without phonons or spin–orbit coupling, but for the values that name the coupling", "program": "dft", "known_error": "In our tests on crystals other than halides to which it gave 4 to 6 eV, HSE06 missed 14 measured band gaps by 0.4 eV on average, nearly always too narrow, and 28 edges of absorption by as much, either way."}, "notes": ["Coordinates of k are in the reciprocal axes of the conventional cell."], "structure": {"cell": {"a": 9.127, "b": 9.265, "c": 9.326, "alpha": 77.93, "beta": 88.15, "gamma": 87.01}, "sites": [["N", "2i", 0.1557, 0.1174, 0.2872], ["H", "2i", 0.0147, 0.7273, 0.7645], ["H", "2i", 0.0354, 0.0973, 0.1074], ["H", "2i", 0.0495, 0.8417, 0.3757], ["H", "2i", 0.0679, 0.1418, 0.7755], ["H", "2i", 0.0656, 0.425, 0.4084], ["H", "2i", 0.095, 0.0186, 0.6566], ["H", "2i", 0.1834, 0.9656, 0.1517], ["H", "2i", 0.2819, 0.3293, 0.5671], ["H", "2i", 0.3294, 0.9665, 0.345], ["H", "2i", 0.4169, 0.0999, 0.5338], ["Al", "2i", 0.1645, 0.6328, 0.0703], ["Al", "2i", 0.3696, 0.6039, 0.6609], ["Al", "2i", 0.4375, 0.1312, 0.9062], ["C", "2i", 0.0111, 0.0802, 0.7083], ["C", "2i", 0.0818, 0.2433, 0.3018], ["C", "2i", 0.0924, 0.0235, 0.1965], ["C", "2i", 0.127, 0.3241, 0.3993], ["C", "2i", 0.248, 0.2721, 0.4848], ["C", "2i", 0.2761, 0.0675, 0.3658], ["C", "2i", 0.3238, 0.1431, 0.4667], ["P", "2i", 0.189, 0.3909, 0.8957], ["P", "2i", 0.3496, 0.8316, 0.8609], ["P", "2i", 0.3827, 0.6418, 0.321], ["O", "2i", 0.0231, 0.3726, 0.8946], ["O", "2i", 0.1951, 0.7818, 0.9244], ["O", "2i", 0.224, 0.4665, 0.0219], ["O", "2i", 0.2299, 0.4936, 0.7486], ["O", "2i", 0.2452, 0.6561, 0.2286], ["O", "2i", 0.2668, 0.2417, 0.9128], ["O", "2i", 0.3257, 0.6485, 0.4764], ["O", "2i", 0.3488, 0.9985, 0.8131], ["O", "2i", 0.3754, 0.7668, 0.7218], ["O", "2i", 0.46, 0.4904, 0.3219], ["O", "2i", 0.4623, 0.7653, 0.9767], ["O", "2i", 0.4871, 0.7647, 0.2691], ["F", "2i", 0.3957, 0.9993, 0.0807]], "relaxed_in": "r²SCAN+rVV10", "starting_structure": "a measured one from the Crystallography Open Database"}, "values": {"band_gap_eV": 5.19, "gap_type": "direct", "valence_top_at": "zone-boundary point k = (0.5, 0.5, 0)", "conduction_bottom_at": "zone-boundary point k = (0.5, 0.5, 0)", "least_direct_gap_eV": 5.19, "band_gap_with_spin_orbit_eV": 5.19}, "ground_state": {"method": "r²SCAN+rVV10", "program": "dft", "energy_above_hull_meV_per_atom": 82, "band_gap_eV": 3.92, "magnetic_order": "none"}, "notes_on_the_results": {"notes": ["The conduction bands are as low at the zone-boundary point k = (0.5, 0.5, 0.5), to within 0.01 eV.", "Spin–orbit coupling doesn't change the gap in r²SCAN on this structure, and so is taken not to change HSE06's."]}, "run_times": {"this_property": ["HSE06 single point with band energies (74 atoms, 8 k-points, bands at 4 k-points): 40 s on 32 vCPUs (AMD EPYC).", "r²SCAN single point, 2 runs (74 atoms): 9 s (18 k-points) and 24 s (60 k-points) on 16 vCPUs (AMD EPYC).", "r²SCAN single point with band energies, 2 runs (74 atoms, 18 k-points): 31 s (bands at 53 k-points) and 49 s (bands at 69 k-points) on 16 vCPUs (AMD EPYC).", "r²SCAN+SOC single point with band energies (74 atoms, 18 k-points, with a search for the band edges over many further k-points): 50 s on 16 vCPUs (AMD EPYC).", "Together these used 65 vCPU-minutes.", "Of these, the runs added for a study of the band edges with spin–orbit coupling (methods run: r²SCAN, r²SCAN+SOC) used 43 vCPU-minutes.", "A calculation may also rest on runs that weren't added for it."]}}